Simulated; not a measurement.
{"formula": "GdCrS3", "space_group": "Pnma", "property": "Mössbauer parameters", "of": {"nucleus": "155Gd"}, "method": {"name": "r²SCAN", "program": "dft", "known_error": "In our tests its isomer shifts missed 17 measured ones by 0.02 mm/s on average, of a range of 0.7."}, "notes": ["The parameters are for atoms at rest. Velocities are for the γ ray of 86.5 keV. The coupling is eQVzz, for the ground level's tabulated quadrupole moment Q of +1270 mb (Stone, IAEA, INDC(NDS)-0833, 2021).", "The isomer shift is against a source in SmPd₃, from the density at the nucleus by a straight line that is fitted to the measured shifts of 17 sites. Thirteen of those sites are in closely related silicides, and none is in an oxide. In our tests on three metals, Vzz was 0.4 to 1.6 times the measured one.", "Spin–orbit coupling is left out, which can move the gradients at and beside Gd. In our tests it moved some heavy elements' by next to nothing, and Bi's in Bi₂Se₃ by over half.", "The gradients are those of the magnetic state, whose order, uneven filling of the orbitals or slight distortion can give a site a gradient or an asymmetry that the structure's symmetry forbids.", "The remaining notes are on the crystal's structure and ground state.", "r²SCAN can choose the wrong magnetic order, or give one to a crystal that really has none."], "caution": "The crystal's structure or ground state is in some doubt; see the notes after the results.", "values": {"sites": {"Gd": {"isomer_shift_mm_per_s": 0.62, "quadrupole_coupling_mm_per_s": -0.88, "Vzz_1e21_V_per_m2": -2.0, "asymmetry": 0.21, "Vzz_axis": "at 49° to its shortest bond (to S)"}}}, "structure": {"cell": {"a": 7.646, "b": 3.728, "c": 12.942}, "sites": [["Gd", "4c", 0.0906, 0.25, 0.1715], ["Cr", "4c", 0.3444, 0.25, 0.9495], ["S", "4c", 0.1932, 0.25, 0.7894], ["S", "4c", 0.3403, 0.25, 0.5069], ["S", "4c", 0.4844, 0.25, 0.1122]], "relaxed_in": "r²SCAN", "starting_structure": "a guess, made by putting other elements into another crystal's structure, and relaxing or resizing it with learned potentials"}, "ground_state": {"method": "r²SCAN", "program": "dft", "energy_above_hull_meV_per_atom": 11, "magnetic_order": "antiferromagnetic", "kind_of_order_is_decided_in_this_method": false}, "notes_on_the_results": {"notes": ["No hyperfine field is given, since in our tests at Eu and Gd its contact part was 3 to 8 times the whole measured field.", "The remaining notes are on the crystal's structure and ground state.", "The magnetic order is undecided, since the lowest states are too close to rank with confidence.", "Against the structure on which the magnetic orders were first compared, the lowest one's relaxation strains the crystal by up to 2.8% and shifts atoms by up to 0.11 Å.", "Without a U, the gap in r²SCAN of a compound with moments on an open d shell can be several times too narrow."]}, "run_times": {"this_property": ["r²SCAN single point with electric field gradients (20 atoms, 112 k-points, spin-polarised): 99 s on 16 vCPUs (Intel Xeon)."]}}